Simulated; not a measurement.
{"formula": "La6Ge3S14", "space_group": "P3", "property": "orbital make-up of the electronic states", "method": {"name": "r²SCAN, with Löwdin's projections of the states", "program": "our DFT code", "known_error": "In our tests on 61 crystals, our DFT code and VASP agreed within 0.05 eV on a centre and 1 point on a share nine times in ten, but another choice of orbitals often changes a share by 10 to 60% of itself, and typically moves a centre by 0.1 eV, or by 0.3 for an early metal's d and 0.7 for a metal's p."}, "notes": ["Our DFT code projects the states on free atoms' orbitals, made orthogonal by Löwdin's method, and our own script averages over energy, so counts and shares are approximate.", "A shell's centre is the mean energy of the middle 80% of its filled states, over all its element's atoms, and its marks are the means around their 10% and 90% points. Its count includes its share of the bonds, so a formally empty shell has one too.", "Energies are from the valence-band top, and states are counted down to −12 eV, or −17 for La 5d, Ge 4s, Ge 4p and S 3p. A shell may have gaps between its marks, so its centre is a mean and needn't be a level. Weight in a distant band can pull a mark far out, and the centre too.", "The shares of the highest filled and the lowest empty state are means over any states that are degenerate with them. Those within 0.3 eV can differ, since a flatter band nearby can outweigh that state.", "The rest of the states lies in shells that aren't named, such as most elements' outer s, or in no orbital, as between the atoms. Most metals' empty p shells aren't projected on, so their neighbours' counts and shares take in part of that weight.", "The d shell of La is wide enough to take in part of the neighbours' states, so its weight in the filled states can be too high.", "The f shell of La is empty in the free atom, so its count is mixed in from other states, and its weight in the filled states depends much on the projection.", "r²SCAN puts the empty f levels of La too low, so their share of the lowest empty states can be too high.", "The remaining notes are on the crystal's structure and ground state.", "The gap in r²SCAN is typically 20 to 30% too narrow, by our tests."], "values": {"filled_shells": {"La 5d": {"electrons_per_atom": 1.7, "centre_eV": null, "lower_mark_eV": null, "upper_mark_eV": -1.8}, "La 4f": {"electrons_per_atom": 0.2, "centre_eV": -2.13, "lower_mark_eV": -3.8, "upper_mark_eV": -1.2}, "Ge 4s": {"electrons_per_atom": 1.4, "centre_eV": -8.76, "lower_mark_eV": -14.4, "upper_mark_eV": -1.4}, "Ge 4p": {"electrons_per_atom": 2.0, "centre_eV": null, "lower_mark_eV": null, "upper_mark_eV": -2.9}, "S 3p": {"electrons_per_atom": 4.6, "centre_eV": -2.76, "lower_mark_eV": -5.2, "upper_mark_eV": -1.4}}, "shares_within_0.3_eV_of_the_valence_band_top_percent": {"S 3p": 60, "Ge 4s": 25, "La 5d": 10, "La 4f": 2, "Ge 4p": 1, "the rest": 3}, "shares_within_0.3_eV_of_the_conduction_band_bottom_percent": {"La 5d": 43, "La 4f": 17, "S 3p": 17, "Ge 4s": 11, "Ge 4p": 3, "the rest": 9}, "shares_of_the_highest_filled_state_percent": {"S 3p": 64, "Ge 4s": 23, "La 5d": 5, "La 4f": 3, "Ge 4p": 1, "the rest": 3}, "shares_of_the_lowest_empty_state_percent": {"La 5d": 72, "La 4f": 11, "Ge 4p": 4, "S 3p": 3, "the rest": 10}}, "structure": {"cell": {"a": 10.438, "c": 5.851}, "sites": [["La", "3d", 0.0226, 0.4564, 0], ["La", "3d", 0.3071, 0.2085, 0.5097], ["Ge", "1a", 0, 0, 0.0945], ["Ge", "1b", "1/3", "2/3", 0.5842], ["Ge", "1c", "2/3", "1/3", 0.2505], ["S", "1a", 0, 0, 0.7214], ["S", "1b", "1/3", "2/3", 0.212], ["S", "3d", 0.0772, 0.2235, 0.2429], ["S", "3d", 0.1879, 0.7442, 0.7357], ["S", "3d", 0.4109, 0.2463, 0.996], ["S", "3d", 0.5046, 0.0837, 0.4834]], "relaxed_in": "r²SCAN", "starting_structure": "a calculated one from the Alexandria database"}, "ground_state": {"method": "r²SCAN", "program": "our DFT code", "energy_above_hull_meV_per_atom": 4, "magnetic_order": "none"}, "notes_on_the_results": {"notes": ["Part of La 5d lies far down, among the s bands, which pull its lower mark down to −12.3 eV, and can pull its centre too, which comes out at −4.07 eV, so neither is given as a value.", "Part of Ge 4p lies far down, among the s bands, which pull its lower mark down to −13.0 eV, and can pull its centre too, which comes out at −6.32 eV, so neither is given as a value."]}, "run_times": {"this_property": ["Our DFT code, r²SCAN single point with density of states (23 atoms, 45 k-points, 360-point k-mesh for the density of states): 65 s on 16 vCPUs (AMD EPYC)."]}}